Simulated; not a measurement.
{"formula": "Ag2SiS3", "space_group": "Cc", "property": "surface energy and band edges", "of": {"face": "(0 2 1)", "terminations": ["half a plane of Ag, with AgS at 0.74 Å beneath it as cut", "half a plane of Ag, with S at 0.36 Å beneath it as cut"]}, "method": {"name": "r²SCAN on a slab", "program": "dft"}, "notes": ["The cut leaves half of one plane on each side, and a face that ends in a whole plane can have very different values.", "The cut breaks 10.4 Ag–S (2.51 to 2.64 Å) and 1.7 Si–S (2.23 Å) bonds per nm², for the two new faces together.", "The slab's two sides differ, so its energy and stress are their means, and any pair of numbers is in the order of the terminations.", "The slab is bare and stoichiometric. A learned potential (PET-OMat) chose its cut.", "The remaining notes are on the crystal's structure and ground state.", "r²SCAN puts Cu's and Ag's filled d levels too high, so such a compound's gap is typically 0.6 to 1.1 eV too narrow, and can close."], "caution": "Some of these results are doubtful; see the notes after them.", "values": {"mean_surface_energy_J_per_m2": null, "ionisation_energy_eV": null, "electron_affinity_eV": null}, "structure": {"cell": {"a": 6.601, "b": 12.344, "c": 6.428, "beta": 103.86}, "sites": [["Ag", "4a", 0, 0.0999, 0], ["Ag", "4a", 0.0319, 0.2621, 0.5146], ["Si", "4a", 0.4778, 0.0792, 0.4841], ["S", "4a", 0.1036, 0.4399, 0.3373], ["S", "4a", 0.1292, 0.282, 0.9156], ["S", "4a", 0.1543, 0.0806, 0.4098]], "relaxed_in": "r²SCAN", "starting_structure": "a calculated one from the Open Quantum Materials Database", "slab": {"atoms": 120, "thickness_A": 21.9, "surface_cell": {"a": 8.95, "b": 13.2, "gamma": 78.7}}}, "ground_state": {"method": "r²SCAN", "program": "dft", "energy_above_hull_meV_per_atom": 14, "magnetic_order": "none"}, "notes_on_the_results": {"notes": ["As cut, the slab has an electric field inside, from a polar cut or from charge that passes between its sides, and it wasn't relaxed. Another termination of this face needn't have one. Such a field tilts a slab's levels, and makes its energy depend on its thickness. So its figures are unreliable, and none is given as a value.", "The remaining notes are on the crystal's structure and ground state.", "Started from a learned potential's guess instead, DFT relaxes the crystal into another form, with space group Cc and 20.89 Å³ per atom, which is 10 meV per atom lower.", "Another structure of this formula, one from the Materials Project in space group P2_1/c, lies 11 meV per atom below the crystal."], "on_the_method": {"known_error": "None applies, since it gives no value."}}, "run_times": {"this_property": ["The learned potential PET-OMat, first guess at the structure, which DFT may not use (12 atoms): 9 s on 4 vCPUs (AMD EPYC).", "The learned potential PET-OMat, screening and relaxations of candidate slabs, 5 runs (at most 128 atoms): from 81 s (1 face) to 7.7 min (14 faces) on 16 vCPUs (AMD EPYC), summing to 15 min.", "r²SCAN single point, 17 runs: from 12 s (24 atoms, 36 k-points) to 5.1 min (120 atoms, 35 k-points, cell with vacuum) on 16 vCPUs, summing to 32 min.", "r²SCAN single point, 9 runs: from 18 s (12 atoms, 4×4×4 k-mesh) to 51 s (24 atoms, 16 k-points, cell with vacuum) on 4 vCPUs (Intel Xeon), summing to 4.8 min.", "r²SCAN relaxation in a fixed cell, 3 runs (9 k-points, cell with vacuum): from 25 s (24 atoms, 7 steps) to 41 s (36 atoms, 8 steps) on 16 vCPUs (Intel Xeon), summing to 93 s.", "r²SCAN single point with band energies (36 atoms, 16 k-points, bands at 20 k-points, cell with vacuum): 93 s on 16 vCPUs (Intel Xeon).", "r²SCAN single point with band energies, 2 runs (12 atoms, bands at 1 k-point): 19 s (36 k-points) and 21 s (30 k-points) on 4 vCPUs (Intel Xeon).", "HSE06 single point with band energies (12 atoms, 36 k-points, bands at 2 k-points): 24 s on 16 vCPUs (Intel Xeon).", "HSE06 single point (24 atoms, 4 k-points, cell with vacuum): 17 s on 16 vCPUs (Intel Xeon).", "Together these used 14 vCPU-hours.", "These runs were for 9 cuts of its faces together."]}}